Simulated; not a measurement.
{"series": "infrared bands: on α-cristobalite SiO₂(101) with 4.9 single silanols per nm²: Si(nPr)(OMe)₃ binds at O–H and loses L as HL", "what_changes": "which ligand L reacts", "about": "These values are gathered from the members' own records, and the series may have further members that aren't given here. A pair of members is compared in the methods that have both. The methods disagree on it if two put it in opposite orders, each by more than any stated margin, and it's otherwise too close to tell if one is within that margin. Signs are counted likewise. A percentage is null where the mean size is within the margin. Agreement between methods doesn't show that they're right.", "quantities": [{"quantity": "the harmonic wavenumber of the mean C–H stretch of CH₃ on O, after the step, in cm⁻¹", "methods_and_checks": ["Plane-wave PAW DFT on slabs in VASP 6.6.1, with each method's force constants at its own minimum, for the atoms around the named group alone. In the quantity's name, M stands for an added group's central atom, A for one of the face's own atoms other than C, N, O or a chalcogen, and Hal for a halogen. A mean is over r²SCAN+rVV10's modes of that motion, by our code's assignment, whatever their phase or intensity, so neither it nor a highest mode need be where a member's band peaks. The other methods' modes are matched to those. Anharmonicity, which these values lack, lowers a stretch of H by about 4%, or more if it's hydrogen-bonded. Against 27 measured bands of groups on oxides and nitrides, mostly as powders or films, r²SCAN+rVV10's wavenumbers (with anharmonicity for stretches of H, and otherwise harmonic) are a median 1.5% off, or 27 cm⁻¹, with 11 too high. 25 are within 6%, and the worst is 9% off. Of 24 differences of 20 cm⁻¹ or more between like bands, 19 have the right sign, and their median error is 60%. 2 more measured bands couldn't be matched with a calculated one. 1 hadn't finished, and couldn't turn the verdict. That missed our marks, which were a median of 2.5%, nine in ten within 6%, four signs in five, and differences to 50%."], "members": [{"member": "OMe", "r²SCAN+rVV10": 3078.0, "rev-vdW-DF2": 2997.0, "PBEsol": 3005.0}, {"member": "nPr", "r²SCAN+rVV10": 3081.0, "rev-vdW-DF2": 2997.0, "PBEsol": 3008.0}], "agreement": {"margin": 10.0, "all methods": {"on_each_member's_sign": {"agree": 2, "disagree": 0}, "on_each_pair's_order": {"agree": 0, "disagree": 0, "too_close_to_tell": 1}}, "rev-vdW-DF2 against r²SCAN+rVV10": {"on_each_member's_sign": {"agree": 2, "disagree": 0}, "on_each_pair's_order": {"agree": 0, "disagree": 0, "too_close_to_tell": 1}, "mean_difference": -82.5, "mean_absolute_difference_as_percent_of_the_mean_size": 2.7, "mean_absolute_difference_in_changes_between_members_as_percent_of_their_mean_size": null}, "PBEsol against r²SCAN+rVV10": {"on_each_member's_sign": {"agree": 2, "disagree": 0}, "on_each_pair's_order": {"agree": 0, "disagree": 0, "too_close_to_tell": 1}, "mean_difference": -73.0, "mean_absolute_difference_as_percent_of_the_mean_size": 2.4, "mean_absolute_difference_in_changes_between_members_as_percent_of_their_mean_size": null}}}, {"quantity": "the harmonic wavenumber of the mean umbrella of CH₃ on O, after the step, in cm⁻¹", "methods_and_checks": ["Plane-wave PAW DFT on slabs in VASP 6.6.1, with each method's force constants at its own minimum, for the atoms around the named group alone. In the quantity's name, M stands for an added group's central atom, A for one of the face's own atoms other than C, N, O or a chalcogen, and Hal for a halogen. A mean is over r²SCAN+rVV10's modes of that motion, by our code's assignment, whatever their phase or intensity, so neither it nor a highest mode need be where a member's band peaks. The other methods' modes are matched to those. Anharmonicity, which these values lack, lowers a stretch of H by about 4%, or more if it's hydrogen-bonded. Against 27 measured bands of groups on oxides and nitrides, mostly as powders or films, r²SCAN+rVV10's wavenumbers (with anharmonicity for stretches of H, and otherwise harmonic) are a median 1.5% off, or 27 cm⁻¹, with 11 too high. 25 are within 6%, and the worst is 9% off. Of 24 differences of 20 cm⁻¹ or more between like bands, 19 have the right sign, and their median error is 60%. 2 more measured bands couldn't be matched with a calculated one. 1 hadn't finished, and couldn't turn the verdict. That missed our marks, which were a median of 2.5%, nine in ten within 6%, four signs in five, and differences to 50%."], "members": [{"member": "OMe", "r²SCAN+rVV10": 1475.0, "rev-vdW-DF2": 1432.0, "PBEsol": 1412.0}, {"member": "nPr", "r²SCAN+rVV10": 1474.0, "rev-vdW-DF2": 1432.0, "PBEsol": 1412.0}], "agreement": {"margin": 10.0, "all methods": {"on_each_member's_sign": {"agree": 2, "disagree": 0}, "on_each_pair's_order": {"agree": 0, "disagree": 0, "too_close_to_tell": 1}}, "rev-vdW-DF2 against r²SCAN+rVV10": {"on_each_member's_sign": {"agree": 2, "disagree": 0}, "on_each_pair's_order": {"agree": 0, "disagree": 0, "too_close_to_tell": 1}, "mean_difference": -42.5, "mean_absolute_difference_as_percent_of_the_mean_size": 2.9, "mean_absolute_difference_in_changes_between_members_as_percent_of_their_mean_size": null}, "PBEsol against r²SCAN+rVV10": {"on_each_member's_sign": {"agree": 2, "disagree": 0}, "on_each_pair's_order": {"agree": 0, "disagree": 0, "too_close_to_tell": 1}, "mean_difference": -62.5, "mean_absolute_difference_as_percent_of_the_mean_size": 4.2, "mean_absolute_difference_in_changes_between_members_as_percent_of_their_mean_size": null}}}, {"quantity": "the harmonic wavenumber of the highest heavy-atom stretch of O on A and M, after the step, in cm⁻¹", "methods_and_checks": ["Plane-wave PAW DFT on slabs in VASP 6.6.1, with each method's force constants at its own minimum, for the atoms around the named group alone. In the quantity's name, M stands for an added group's central atom, A for one of the face's own atoms other than C, N, O or a chalcogen, and Hal for a halogen. A mean is over r²SCAN+rVV10's modes of that motion, by our code's assignment, whatever their phase or intensity, so neither it nor a highest mode need be where a member's band peaks. The other methods' modes are matched to those. Anharmonicity, which these values lack, lowers a stretch of H by about 4%, or more if it's hydrogen-bonded. Against 27 measured bands of groups on oxides and nitrides, mostly as powders or films, r²SCAN+rVV10's wavenumbers (with anharmonicity for stretches of H, and otherwise harmonic) are a median 1.5% off, or 27 cm⁻¹, with 11 too high. 25 are within 6%, and the worst is 9% off. Of 24 differences of 20 cm⁻¹ or more between like bands, 19 have the right sign, and their median error is 60%. 2 more measured bands couldn't be matched with a calculated one. 1 hadn't finished, and couldn't turn the verdict. That missed our marks, which were a median of 2.5%, nine in ten within 6%, four signs in five, and differences to 50%."], "members": [{"member": "OMe", "note": "Here it's the highest heavy-atom stretch of O on two Si.", "r²SCAN+rVV10": 1149.0, "rev-vdW-DF2": 1107.0, "PBEsol": 1120.0}, {"member": "nPr", "note": "Here it's the highest heavy-atom stretch of O on two Si.", "r²SCAN+rVV10": 1160.0, "rev-vdW-DF2": 1117.0, "PBEsol": 1132.0}], "agreement": {"margin": 10.0, "all methods": {"on_each_member's_sign": {"agree": 2, "disagree": 0}, "on_each_pair's_order": {"agree": 0, "disagree": 0, "too_close_to_tell": 1}}, "rev-vdW-DF2 against r²SCAN+rVV10": {"on_each_member's_sign": {"agree": 2, "disagree": 0}, "on_each_pair's_order": {"agree": 0, "disagree": 0, "too_close_to_tell": 1}, "mean_difference": -42.5, "mean_absolute_difference_as_percent_of_the_mean_size": 3.7, "mean_absolute_difference_in_changes_between_members_as_percent_of_their_mean_size": 9.1}, "PBEsol against r²SCAN+rVV10": {"on_each_member's_sign": {"agree": 2, "disagree": 0}, "on_each_pair's_order": {"agree": 1, "disagree": 0}, "mean_difference": -28.5, "mean_absolute_difference_as_percent_of_the_mean_size": 2.5, "mean_absolute_difference_in_changes_between_members_as_percent_of_their_mean_size": 9.1}}}, {"quantity": "the harmonic wavenumber of the highest heavy-atom stretch of CH₃ on O, after the step, in cm⁻¹", "methods_and_checks": ["Plane-wave PAW DFT on slabs in VASP 6.6.1, with each method's force constants at its own minimum, for the atoms around the named group alone. In the quantity's name, M stands for an added group's central atom, A for one of the face's own atoms other than C, N, O or a chalcogen, and Hal for a halogen. A mean is over r²SCAN+rVV10's modes of that motion, by our code's assignment, whatever their phase or intensity, so neither it nor a highest mode need be where a member's band peaks. The other methods' modes are matched to those. Anharmonicity, which these values lack, lowers a stretch of H by about 4%, or more if it's hydrogen-bonded. Against 27 measured bands of groups on oxides and nitrides, mostly as powders or films, r²SCAN+rVV10's wavenumbers (with anharmonicity for stretches of H, and otherwise harmonic) are a median 1.5% off, or 27 cm⁻¹, with 11 too high. 25 are within 6%, and the worst is 9% off. Of 24 differences of 20 cm⁻¹ or more between like bands, 19 have the right sign, and their median error is 60%. 2 more measured bands couldn't be matched with a calculated one. 1 hadn't finished, and couldn't turn the verdict. That missed our marks, which were a median of 2.5%, nine in ten within 6%, four signs in five, and differences to 50%."], "members": [{"member": "OMe", "r²SCAN+rVV10": 1097.0, "rev-vdW-DF2": 1063.0, "PBEsol": 1086.0}, {"member": "nPr", "r²SCAN+rVV10": 1110.0, "rev-vdW-DF2": 1079.0, "PBEsol": 1109.0}], "agreement": {"margin": 10.0, "all methods": {"on_each_member's_sign": {"agree": 2, "disagree": 0}, "on_each_pair's_order": {"agree": 1, "disagree": 0}}, "rev-vdW-DF2 against r²SCAN+rVV10": {"on_each_member's_sign": {"agree": 2, "disagree": 0}, "on_each_pair's_order": {"agree": 1, "disagree": 0}, "mean_difference": -32.5, "mean_absolute_difference_as_percent_of_the_mean_size": 2.9, "mean_absolute_difference_in_changes_between_members_as_percent_of_their_mean_size": 23.1}, "PBEsol against r²SCAN+rVV10": {"on_each_member's_sign": {"agree": 2, "disagree": 0}, "on_each_pair's_order": {"agree": 1, "disagree": 0}, "mean_difference": -6.0, "mean_absolute_difference_as_percent_of_the_mean_size": 0.5, "mean_absolute_difference_in_changes_between_members_as_percent_of_their_mean_size": 76.9}}}, {"quantity": "the harmonic wavenumber of the highest heavy-atom stretch of OH on A, after the step, in cm⁻¹", "methods_and_checks": ["Plane-wave PAW DFT on slabs in VASP 6.6.1, with each method's force constants at its own minimum, for the atoms around the named group alone. In the quantity's name, M stands for an added group's central atom, A for one of the face's own atoms other than C, N, O or a chalcogen, and Hal for a halogen. A mean is over r²SCAN+rVV10's modes of that motion, by our code's assignment, whatever their phase or intensity, so neither it nor a highest mode need be where a member's band peaks. The other methods' modes are matched to those. Anharmonicity, which these values lack, lowers a stretch of H by about 4%, or more if it's hydrogen-bonded. Against 27 measured bands of groups on oxides and nitrides, mostly as powders or films, r²SCAN+rVV10's wavenumbers (with anharmonicity for stretches of H, and otherwise harmonic) are a median 1.5% off, or 27 cm⁻¹, with 11 too high. 25 are within 6%, and the worst is 9% off. Of 24 differences of 20 cm⁻¹ or more between like bands, 19 have the right sign, and their median error is 60%. 2 more measured bands couldn't be matched with a calculated one. 1 hadn't finished, and couldn't turn the verdict. That missed our marks, which were a median of 2.5%, nine in ten within 6%, four signs in five, and differences to 50%."], "members": [{"member": "OMe", "note": "Here it's the highest heavy-atom stretch of OH on Si.", "r²SCAN+rVV10": 1009.0, "rev-vdW-DF2": 985.0, "PBEsol": 1005.0}, {"member": "nPr", "note": "Here it's the highest heavy-atom stretch of OH on Si.", "r²SCAN+rVV10": 1007.0, "rev-vdW-DF2": 982.0, "PBEsol": 1003.0}], "agreement": {"margin": 10.0, "all methods": {"on_each_member's_sign": {"agree": 2, "disagree": 0}, "on_each_pair's_order": {"agree": 0, "disagree": 0, "too_close_to_tell": 1}}, "rev-vdW-DF2 against r²SCAN+rVV10": {"on_each_member's_sign": {"agree": 2, "disagree": 0}, "on_each_pair's_order": {"agree": 0, "disagree": 0, "too_close_to_tell": 1}, "mean_difference": -24.5, "mean_absolute_difference_as_percent_of_the_mean_size": 2.4, "mean_absolute_difference_in_changes_between_members_as_percent_of_their_mean_size": null}, "PBEsol against r²SCAN+rVV10": {"on_each_member's_sign": {"agree": 2, "disagree": 0}, "on_each_pair's_order": {"agree": 0, "disagree": 0, "too_close_to_tell": 1}, "mean_difference": -4.0, "mean_absolute_difference_as_percent_of_the_mean_size": 0.4, "mean_absolute_difference_in_changes_between_members_as_percent_of_their_mean_size": null}}}]}